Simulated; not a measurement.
{"formula": "C30H20Cu4N2O16", "space_group": "P-1", "property": "band gap", "method": {"name": "HSE06, without phonons or spin–orbit coupling", "program": "dft", "known_error": "In our tests on nine magnetic oxides of copper, HSE06's gap was always wider than the measured one, by 1.4 eV on average."}, "notes": ["Whether the gap is direct is judged in the zone of the magnetic cell, which is twice as large as the crystal's primitive cell and folds its bands.", "Excitations within a partly filled d shell can absorb light far below this gap.", "The remaining notes are on the crystal's structure and ground state.", "r²SCAN binds monovalent Cu in oxides too weakly against divalent Cu and the metal, by about 0.1 eV for each Cu atom in our test against measurement. So it makes Cu₂O unstable against CuO and Cu, though the real one is stable.", "r²SCAN+rVV10 can choose the wrong magnetic order, or give one to a crystal that really has none."], "values": {"band_gap_eV": 3.42, "gap_type": "direct", "least_direct_gap_eV": 3.42, "sizes_of_the_largest_moments_within_atomic_spheres_μB": {"Cu": 0.77}}, "structure": {"cell": {"a": 8.124, "b": 9.942, "c": 10.772, "alpha": 63.18, "beta": 72.64, "gamma": 76.49}, "sites": [["N", "2i", 0.1788, 0.3154, 0.2667], ["H", "2i", 0.0088, 0.1561, 0.398], ["H", "2i", 0.0632, 0.1178, 0.8893], ["H", "2i", 0.1213, 0.1402, 0.7108], ["H", "2i", 0.127, 0.7219, 0.4357], ["H", "2i", 0.2175, 0.624, 0.3004], ["H", "2i", 0.2417, 0.6418, 0.967], ["H", "2i", 0.2691, 0.0389, 0.5735], ["H", "2i", 0.3343, 0.4862, 0.1469], ["H", "2i", 0.381, 0.9006, 0.9397], ["H", "2i", 0.4583, 0.6013, 0.5677], ["Cu", "2i", 0.32, 0.1941, 0.156], ["Cu", "2i", 0.4967, 0.8651, 0.1421], ["C", "2i", 0.0248, 0.67, 0.5265], ["C", "2i", 0.0354, 0.4623, 0.4506], ["C", "2i", 0.0504, 0.2602, 0.3809], ["C", "2i", 0.0741, 0.0609, 0.8205], ["C", "2i", 0.1046, 0.9789, 0.162], ["C", "2i", 0.1662, 0.5202, 0.3293], ["C", "2i", 0.2327, 0.4445, 0.2413], ["C", "2i", 0.2528, 0.8494, 0.7805], ["C", "2i", 0.2807, 0.6927, 0.852], ["C", "2i", 0.2923, 0.9174, 0.6325], ["C", "2i", 0.3538, 0.6027, 0.7764], ["C", "2i", 0.3673, 0.8269, 0.5569], ["C", "2i", 0.3832, 0.4342, 0.8589], ["C", "2i", 0.4002, 0.67, 0.6276], ["C", "2i", 0.4037, 0.9025, 0.3975], ["O", "2i", 0.1244, 0.1161, 0.1127], ["O", "2i", 0.1947, 0.9283, 0.8647], ["O", "2i", 0.2171, 0.866, 0.1983], ["O", "2i", 0.316, 0.0292, 0.3457], ["O", "2i", 0.3481, 0.3886, 0.9929], ["O", "2i", 0.4427, 0.3537, 0.7891], ["O", "2i", 0.5147, 0.8338, 0.329], ["O", "2i", 0.4953, 0.9118, 0.944]], "relaxed_in": "r²SCAN+rVV10", "starting_structure": "a measured one from the Crystallography Open Database"}, "ground_state": {"method": "r²SCAN+rVV10", "program": "dft", "energy_above_hull_meV_per_atom": 224, "band_gap_eV": 1.45, "magnetic_order": "antiferromagnetic"}, "run_times": {"this_property": ["HSE06 single point with band energies (144 atoms, 4 k-points, bands at 3 k-points, spin-polarised): 2.6 min on 32 vCPUs (AMD EPYC)."]}}